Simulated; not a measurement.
{"film": "amorphous In–Ga–Zn oxide (In:Ga:Zn = 2:1:3)", "defect": "an oxygen vacancy", "method": "Plane-wave PAW DFT in VASP 6.6.1, with the potentials In_d, Ga_d_GW, Zn, O and H, at 450 eV, in a periodic amorphous cell of about 72 metal atoms, made self-consistent at the one k-point (¼, ¼, ¼). Each run begins with a rough one in PBEsol, which in a charged cell gives a BRMIX warning, as it starts from neutral atoms. Every run is a single point at a structure that r²SCAN relaxed in our DFT code, in a cell that a learned potential had quenched. A defect's structure is a minimum from a search about one site. It needn't be the lowest there, nor its charge the stable one. The cell has one defect for about 100 O, and a uniform background cancels any charge. Its O are matched to the perfect film's by the least movement, which also names any vacant site, and a distance from the defect is from the nearest of that site and its H. r²SCAN and LAK are meta-GGAs, and HSE06 is a screened hybrid. A quadrupole coupling, as NMR sees it, is C_Q = eQV_zz/h, where V_zz is the largest principal value in size of the electric field gradient at the nucleus, with the atoms at rest and no spin. η is that tensor's asymmetry, from 0 to 1, and near 1 the sign of C_Q means little. Q is 2.85783 for ²H, −25.58 for ¹⁷O, 772 for ¹¹⁵In, 107 for ⁷¹Ga and 122 for ⁶⁷Zn, in mb (Pyykkö, Mol. Phys. 116, 1328, 2018), the last good to 8%. The cores are frozen, so their polarisation is left out. The atoms described are any H, any hydroxyl's O, the nearest metal to any H on metal and, where electrons are trapped, the nearby metal or pair of metals whose spheres gain most s electrons in r²SCAN. Beside an H, those must also match the metals that hold the electrons in our DFT code. If that leaves no O or no metal, the most changed one is added, which is that within 4 Å whose 1s level the defect moves most, up or down. In, Ga and Zn count as bonded to O within 2.65, 2.35 and 2.5 Å, and to H within 2.45, 2.2 and 2.25, and H to O within 1.3.", "film's_making": "The film is modelled by 7 cubic, periodic and stoichiometric cells of 162 atoms, with no surface and no hydrogen of their own. A learned potential cooled each from a melt, at 10 K/ps from 1,900 to 700 K, at no pressure. 3 more of this film's cells were dropped for beginning to crystallise. r²SCAN relaxed the cells to zero pressure, though a cube keeps a shear stress of about 1 GPa, and aged them: it put a vacancy (neutral, and +2) or a proton at each O, or a hydride beside each metal atom, relaxed, undid that and relaxed again, and kept any form that was over 0.04 eV lower with no O–O or metal–metal bond. A wider search can still find lower ones. A sputtered or ALD film isn't made so, and its structure may differ.", "known_errors": "Against PySCF's r²SCAN with all electrons in 11 small molecules, the gradients at In, Ga and Zn were on average 10 to 12% too small with the usual potentials, and 2 to 4% with semicore ones, which free the next s and p shells. With either they were about 4% too small at O, and 3% too large at H. In four cells of amorphous InGaZnO₄, semicore potentials raised In's by 10%, Ga's by 9% and Zn's by 4%. No value here is corrected for that. In five defects' cells with the usual potentials, a cutoff of 600 eV or four k-points moved an element's in r²SCAN by under 1% on average. No larger cell was tried, and no second code has repeated a film.", "lab_check": "Against seven measured couplings of Zn, Ga and O in crystalline oxides and hydroxides, r²SCAN's median miss was 20%, which misses our bar of 15%, LAK's 20% and HSE06's 18%. r²SCAN's were 20 to 26% too small at three Ga, 43% at the one Zn, and up to 17% too large at three O. With semicore potentials, which we tried afterwards, its median miss was 18%. We found none at In or H, or in a film.", "series": "Quadrupole couplings: oxygen vacancies in amorphous In–Ga–Zn oxide (In:Ga:Zn = 2:1:3)", "cell": {"name": "cell 1, site 143, from a later search", "atoms_with_no_defect": "In24 Ga12 Zn36 O90", "side_Å": 12.56, "film's_density_g/cm³": 6.06}, "charge": "+2", "metals_about_the_vacant_site_in_the_perfect_film": "InZn3", "atoms_within_4_Å_of_the_defect_or_described_below,_by_their_numbers_in_this_cell,_xyz_in_Å": "the vacant site: 0.00 0.00 0.00; Zn 46: -0.19 0.48 -1.87; O 99: -1.12 1.60 -0.56; Zn 50: -0.17 1.51 1.39; O 81: 1.66 -0.07 -1.39; O 85: 1.53 0.31 1.60; In 1: -0.87 -2.38 -0.26; Zn 43: 2.44 -0.75 0.23; O 119: -0.49 -1.51 -2.14; O 132: 1.37 -2.45 -0.20; O 126: -1.90 0.63 2.00; O 139: -2.63 -1.31 0.17; Zn 38: 0.97 -1.33 2.58; O 118: -0.58 -2.38 1.88; In 0: -2.98 0.82 0.11; Zn 58: 1.47 -2.01 -2.14; Zn 59: 2.48 1.56 -1.80; O 72: -0.05 3.54 1.09; O 159: 0.36 1.80 3.31; O 79: 1.03 2.40 -2.84; O 91: -1.42 0.67 -3.54; In 12: -1.95 -1.29 3.13", "nuclei": [{"nucleus": "¹⁷O of atom 79", "is": "the most changed O within 4 Å", "neighbours_(and_how_many_O_each_metal_has)": "Zn at 1.94 Å (4 O), Zn at 1.97 Å (4 O), In at 2.08 Å (5 O), Zn at 2.47 Å (5 O)", "from_the_defect_Å": 3.86, "in_the_perfect_film": "Zn at 1.95 Å (4 O), Zn at 1.99 Å (4 O), Zn at 2.08 Å (4 O), In at 2.27 Å (6 O)", "moved_from_there_Å": 0.36, "in_the_perfect_film_in_r²SCAN": {"C_Q_MHz": 5.04, "η": 0.37}, "C_Q_MHz": {"r²SCAN": 4.41, "LAK": 4.14, "HSE06": 4.61}, "η": {"r²SCAN": 0.68, "LAK": 0.7, "HSE06": 0.7}}, {"nucleus": "⁶⁷Zn of atom 59", "is": "the most changed metal within 4 Å", "neighbours": "O at 1.87, 1.94, 1.97 and 2.03 Å; nearest metal Zn at 2.77 Å", "from_the_defect_Å": 3.44, "in_the_perfect_film": "O at 1.88, 1.95, 2.01 and 2.07 Å; nearest metal Zn at 2.71 Å", "moved_from_there_Å": 0.44, "in_the_perfect_film_in_r²SCAN": {"C_Q_MHz": -23.5, "η": 0.25}, "C_Q_MHz": {"r²SCAN": -16.9, "LAK": -17.1, "HSE06": -17.7}, "η": {"r²SCAN": 0.33, "LAK": 0.33, "HSE06": 0.31}}], "other_atoms_within_4_Å": {"columns": "the atom (and its neighbours), its distance from the defect in Å, C_Q in MHz in the perfect film in r²SCAN, the same here in r²SCAN, LAK and HSE06, and η here in r²SCAN", "rows": ["Zn 46 (5 O, was 4 O) 1.94 21.3 24.0 24.5 24.1 0.38", "O 99 (In2Zn2, was In3Zn) 2.03 3.10 -2.03 -1.97 2.15 0.96", "Zn 50 (5 O) 2.06 -27.5 11.5 11.8 11.7 0.68", "O 81 (Zn4, was InZn3) 2.17 -3.31 3.19 3.02 3.32 0.67", "O 85 (GaZn3) 2.23 -4.49 -2.45 -2.36 -2.55 0.80", "In 1 (5 O, was 6 O) 2.54 116 -90 -88 -94 0.34", "Zn 43 (4 O, was 5 O) 2.57 -22.0 18.5 18.9 18.8 0.77", "O 119 (In2Zn2) 2.66 -1.89 -2.03 -1.86 -2.25 0.69", "O 132 (InZn3) 2.82 -2.70 -1.66 -1.60 -1.73 0.48", "O 126 (In3Zn) 2.83 3.04 1.75 1.65 1.91 0.38", "O 139 (In2Ga) 2.94 5.55 5.41 5.14 5.61 0.48", "Zn 38 (4 O) 3.06 -15.7 -12.8 -13.1 -13.2 0.84", "O 118 (In2Zn2) 3.09 2.18 -1.59 -1.48 -1.71 0.77", "In 0 (6 O) 3.10 -158 142 140 151 0.30", "Zn 58 (4 O, was 5 O) 3.29 -20.2 -25.0 -25.3 -26.3 0.43", "O 72 (InZn2) 3.70 -3.14 -3.16 -3.07 -3.23 0.51", "O 159 (InGaZn2, was In2Zn2) 3.79 2.60 -2.36 -2.19 -2.49 0.50", "O 91 (In2Zn2, was In3Zn) 3.87 2.00 2.86 2.65 3.07 0.22", "In 12 (6 O) 3.90 -192 -180 -180 -189 0.37"]}, "run_times": ["r²SCAN ground state, with core levels and field gradients, in VASP, 2 runs (161 to 162 atoms): 613 to 709 s each on 16 vCPUs (AMD EPYC).", "LAK ground state, with core levels and field gradients, in VASP (161 atoms): 1,227 s on 16 vCPUs (AMD EPYC).", "HSE06 ground state, with core levels and field gradients, in VASP (161 atoms): 2,689 s on 16 vCPUs (Intel Xeon)."]}